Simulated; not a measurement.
{"material": "Si₀.₉₀₆₂₅Sn₀.₀₉₃₇₅/Si₀.₈₄₃₇₅Ge₀.₁₅₆₂₅ on Si₀.₈₄₃₇₅Ge₀.₁₅₆₂₅(001)", "family": "junctions of silicon, germanium and tin", "design": {"substrate": "Si0.84375Ge0.15625", "face": "001", "first": "Si0.90625Sn0.09375", "second": "Si0.84375Ge0.15625"}, "junction": "Si₀.₉₀₆₂₅Sn₀.₀₉₃₇₅/Si₀.₈₄₃₇₅Ge₀.₁₅₆₂₅ on Si₀.₈₄₃₇₅Ge₀.₁₅₆₂₅(001)", "substrate": "Si0.84375Ge0.15625", "face": "001", "method": "VASP. Each layer is strained to the substrate's lattice and relaxed in r²SCAN+rVV10. Its band edges are HSE06's, plus the shift that spin–orbit coupling gives the valence edge in r²SCAN. A superlattice of the two, relaxed in r²SCAN, lines them up. An alloy's conduction edge is the centre of its lowest unfolded valley. Its valence edge comes from the centre of its cell's three top levels, split again by the standard three-band formula, with its parents' calculated splitting under this strain and the cell's own strength of spin–orbit coupling.", "check_against_measurements": {"summary": "Against 19 measured junctions on (001), the barrier for holes missed by 0.10 eV on average, which passed narrowly. Most were measured by only one laboratory each, 17 have pure silicon as one side, and only three differ in tin, by up to 10%. The four barriers for electrons all join silicon to alloys with at most 35% germanium, so those in germanium-rich or tin alloys are unchecked, as are junctions of germanium with its tin alloys, the (110) face and the gaps.", "properties": {"barrier for holes": {"bar": "met", "least_change_taken_as_resolved": "0.2 eV"}, "barrier for electrons": {"bar": "missed, with only four measured junctions against the six needed, though those were 0.05 eV off on average", "least_change_taken_as_resolved": "0.2 eV"}}}, "limits": "The atoms are at rest and the interfaces abrupt. Each layer is taken as coherent and uniform, whether or not it could be grown so. This method's gaps are mostly too small, by up to about 0.3 eV in cubic III–V compounds, 0.5 in cubic II–VI ones and 0.9 in ZnO, so it can close a narrow gap that is really open. Against the centre of the top levels in cells of 256 atoms, in r²SCAN without spin–orbit coupling, an alloy's valence edge was mostly within 0.04 eV, but up to 0.12 too low in alloys of very unlike anions, whose highest, partly localised level lay up to 0.18 above it. The small cell also mixes the valleys, so the conduction edge can lie 0.3 eV above the cell's lowest level, and is then uncertain by about 0.1.", "definition": "A barrier is the step in energy that a carrier meets in passing from the first layer into the second, as the mean of the superlattice's two interfaces. For electrons it is the second layer's conduction edge less the first's, and for holes the first layer's valence edge less the second's.", "barriers_eV": {"HSE06": {"electrons": 0.057, "holes": 0.203}, "HSE06 with spin–orbit coupling": {"electrons": 0.057, "holes": 0.232}}, "alignment_as_calculated": "of type I, with both carriers in the first layer, though its smaller barrier is near enough to zero for the method's error to change the type", "first_layer": {"material": "Si0.90625Sn0.09375", "cell": "one special quasirandom structure of 32 atoms", "unstrained_a_by_Vegards_law_A": 5.535, "mean_strain_in_plane_percent": -1.25, "strain_along_growth_axis_percent": 0.86, "mean_tensile_stress_in_plane_GPa": -2.1, "mean_bond_lengths_A": {"Si–Si": 2.356, "Si–Sn": 2.514, "Sn–Sn": 2.68}, "band_gap_eV": {"HSE06": 0.831, "HSE06 with spin–orbit coupling": 0.772}, "HSE06_valleys_above_conduction_edge_eV": {"Δ": [0.0, 0.0, 0.12], "X": [0.09, 0.11, 0.17], "L": [0.93, 0.96, 0.95, 0.95], "Γ": [1.95]}, "splitting_of_top_two_valence_bands_from_its_parents_under_this_strain_eV": 0.074, "small_cells_own_highest_level_above_the_valence_edge_eV": 0.075, "structure_before_relaxing": {"cell_A": [[7.73, 0.0, 0.0], [0.0, 7.73, 0.0], [0.0, 0.0, 11.201]], "symbols": ["Si", "Si", "Si", "Si", "Si", "Si", "Si", "Si", "Si", "Si", "Si", "Si", "Si", "Si", "Si", "Si", "Si", "Si", "Si", "Si", "Si", "Si", "Sn", "Si", "Si", "Si", "Si", "Si", "Si", "Sn", "Si", "Sn"], "positions_A": [[0.0, 0.0, 0.7], [1.933, 0.0, 2.1], [1.933, 1.933, 3.5], [0.0, 1.933, 4.901], [0.0, 0.0, 6.301], [1.933, 0.0, 7.701], [1.933, 1.933, 9.101], [0.0, 1.933, 10.501], [0.0, 3.865, 0.7], [1.933, 3.865, 2.1], [1.933, 5.798, 3.5], [0.0, 5.798, 4.901], [0.0, 3.865, 6.301], [1.933, 3.865, 7.701], [1.933, 5.798, 9.101], [0.0, 5.798, 10.501], [3.865, 0.0, 0.7], [5.798, 0.0, 2.1], [5.798, 1.933, 3.5], [3.865, 1.933, 4.901], [3.865, 0.0, 6.301], [5.798, 0.0, 7.701], [5.798, 1.933, 9.101], [3.865, 1.933, 10.501], [3.865, 3.865, 0.7], [5.798, 3.865, 2.1], [5.798, 5.798, 3.5], [3.865, 5.798, 4.901], [3.865, 3.865, 6.301], [5.798, 3.865, 7.701], [5.798, 5.798, 9.101], [3.865, 5.798, 10.501]]}, "structure_after_relaxing": {"cell_A": [[7.73, 0.0, 0.0], [0.0, 7.73, 0.0], [0.0, 0.0, 11.165]], "symbols": ["Si", "Si", "Si", "Si", "Si", "Si", "Si", "Si", "Si", "Si", "Si", "Si", "Si", "Si", "Si", "Si", "Si", "Si", "Si", "Si", "Si", "Si", "Sn", "Si", "Si", "Si", "Si", "Si", "Si", "Sn", "Si", "Sn"], "positions_A": [[0.041, -0.012, 0.747], [1.913, -0.005, 2.148], [1.914, 1.911, 3.484], [0.021, 1.908, 4.849], [0.025, 0.002, 6.227], [1.915, 0.016, 7.652], [1.925, 1.93, 9.081], [0.132, 1.926, 10.595], [0.021, 3.89, 0.725], [1.912, 3.87, 2.151], [1.93, 5.816, 3.47], [0.035, 5.812, 4.835], [0.135, 3.853, 6.126], [1.909, 3.841, 7.642], [1.824, 5.794, 8.961], [0.035, 5.823, 10.482], [3.83, 0.087, 0.852], [5.819, 0.017, 2.124], [5.816, 1.931, 3.513], [3.844, 1.908, 4.853], [3.844, -0.021, 6.253], [5.82, -0.073, 7.548], [5.784, 1.828, 9.192], [3.716, 1.921, 10.61], [3.844, 3.783, 0.831], [5.817, 3.847, 2.123], [5.797, 5.796, 3.49], [3.827, 5.811, 4.834], [3.725, 3.872, 6.154], [5.811, 3.944, 7.547], [5.928, 5.921, 9.059], [3.852, 5.815, 10.479]]}}, "second_layer": {"material": "Si0.84375Ge0.15625", "cell": "one special quasirandom structure of 32 atoms", "unstrained_a_by_Vegards_law_A": 5.466, "mean_strain_in_plane_percent": 0.0, "strain_along_growth_axis_percent": -0.16, "mean_tensile_stress_in_plane_GPa": 0.2, "mean_bond_lengths_A": {"Ge–Ge": 2.432, "Si–Ge": 2.388, "Si–Si": 2.355}, "band_gap_eV": {"HSE06": 1.091, "HSE06 with spin–orbit coupling": 1.061}, "HSE06_valleys_above_conduction_edge_eV": {"Δ": [0.02, 0.02, 0.0], "X": [0.11, 0.1, 0.1], "L": [0.9, 0.9, 0.9, 0.9], "Γ": [2.11]}, "splitting_of_top_two_valence_bands_from_its_parents_under_this_strain_eV": 0.0, "small_cells_own_highest_level_above_the_valence_edge_eV": 0.002, "structure_before_relaxing": {"cell_A": [[7.73, 0.0, 0.0], [0.0, 7.73, 0.0], [0.0, 0.0, 10.932]], "symbols": ["Si", "Si", "Si", "Si", "Si", "Si", "Si", "Si", "Si", "Si", "Si", "Ge", "Si", "Si", "Si", "Ge", "Ge", "Si", "Si", "Si", "Si", "Si", "Si", "Si", "Si", "Ge", "Si", "Si", "Si", "Si", "Si", "Ge"], "positions_A": [[0.0, 0.0, 0.683], [1.933, 0.0, 2.05], [1.933, 1.933, 3.416], [0.0, 1.933, 4.783], [0.0, 0.0, 6.149], [1.933, 0.0, 7.516], [1.933, 1.933, 8.882], [0.0, 1.933, 10.249], [0.0, 3.865, 0.683], [1.933, 3.865, 2.05], [1.933, 5.798, 3.416], [0.0, 5.798, 4.783], [0.0, 3.865, 6.149], [1.933, 3.865, 7.516], [1.933, 5.798, 8.882], [0.0, 5.798, 10.249], [3.865, 0.0, 0.683], [5.798, 0.0, 2.05], [5.798, 1.933, 3.416], [3.865, 1.933, 4.783], [3.865, 0.0, 6.149], [5.798, 0.0, 7.516], [5.798, 1.933, 8.882], [3.865, 1.933, 10.249], [3.865, 3.865, 0.683], [5.798, 3.865, 2.05], [5.798, 5.798, 3.416], [3.865, 5.798, 4.783], [3.865, 3.865, 6.149], [5.798, 3.865, 7.516], [5.798, 5.798, 8.882], [3.865, 5.798, 10.249]]}, "structure_after_relaxing": {"cell_A": [[7.73, 0.0, 0.0], [0.0, 7.73, 0.0], [0.0, 0.0, 10.915]], "symbols": ["Si", "Si", "Si", "Si", "Si", "Si", "Si", "Si", "Si", "Si", "Si", "Ge", "Si", "Si", "Si", "Ge", "Ge", "Si", "Si", "Si", "Si", "Si", "Si", "Si", "Si", "Ge", "Si", "Si", "Si", "Si", "Si", "Ge"], "positions_A": [[0.001, 0.024, 0.702], [1.912, 0.009, 2.072], [1.93, 1.935, 3.426], [0.004, 1.932, 4.787], [0.003, 0.027, 6.16], [1.936, 0.011, 7.499], [1.933, 1.933, 8.864], [0.004, 1.93, 10.23], [0.023, 3.842, 0.681], [1.935, 3.854, 2.05], [1.952, 5.794, 3.396], [0.003, 5.797, 4.786], [-0.0, 3.838, 6.154], [1.932, 3.855, 7.493], [1.928, 5.798, 8.818], [0.003, 5.801, 10.227], [3.865, 0.029, 0.698], [5.819, 0.01, 2.073], [5.801, 1.912, 3.447], [3.862, 1.929, 4.781], [3.862, 0.004, 6.139], [5.794, 0.011, 7.499], [5.798, 1.937, 8.87], [3.861, 1.953, 10.208], [3.841, 3.838, 0.676], [5.795, 3.855, 2.051], [5.778, 5.817, 3.416], [3.861, 5.801, 4.778], [3.865, 3.861, 6.133], [5.798, 3.855, 7.494], [5.802, 5.794, 8.824], [3.862, 5.776, 10.205]]}}, "superlattice_before_relaxing": {"cell_A": [[7.73, 0.0, 0.0], [0.0, 7.73, 0.0], [0.0, 0.0, 33.12]], "symbols": ["Si", "Si", "Si", "Si", "Si", "Si", "Si", "Si", "Si", "Si", "Si", "Si", "Si", "Si", "Si", "Si", "Si", "Si", "Si", "Si", "Si", "Si", "Sn", "Si", "Si", "Si", "Si", "Si", "Si", "Sn", "Si", "Sn", "Si", "Si", "Si", "Si", "Si", "Si", "Si", "Si", "Si", "Si", "Si", "Si", "Si", "Si", "Si", "Si", "Si", "Si", "Si", "Si", "Si", "Si", "Si", "Si", "Si", "Si", "Si", "Ge", "Si", "Si", "Si", "Ge", "Ge", "Si", "Si", "Si", "Si", "Si", "Si", "Si", "Si", "Ge", "Si", "Si", "Si", "Si", "Si", "Ge", "Si", "Si", "Si", "Si", "Si", "Si", "Si", "Ge", "Ge", "Si", "Si", "Si", "Si", "Ge", "Si", "Si"], "positions_A": [[0.041, 7.718, 0.747], [1.913, 7.725, 2.148], [1.914, 1.911, 3.484], [0.021, 1.908, 4.849], [0.025, 0.002, 6.227], [1.915, 0.016, 7.652], [1.925, 1.93, 9.081], [0.132, 1.926, 10.595], [0.021, 3.89, 0.725], [1.912, 3.87, 2.151], [1.93, 5.816, 3.47], [0.035, 5.812, 4.835], [0.135, 3.853, 6.126], [1.909, 3.841, 7.642], [1.824, 5.794, 8.961], [0.035, 5.823, 10.482], [3.83, 0.087, 0.852], [5.819, 0.017, 2.124], [5.816, 1.931, 3.513], [3.844, 1.908, 4.853], [3.844, 7.709, 6.253], [5.82, 7.658, 7.548], [5.784, 1.828, 9.192], [3.716, 1.921, 10.61], [3.844, 3.783, 0.831], [5.817, 3.847, 2.123], [5.797, 5.796, 3.49], [3.827, 5.811, 4.834], [3.725, 3.872, 6.154], [5.811, 3.944, 7.547], [5.928, 5.921, 9.059], [3.852, 5.815, 10.479], [0.041, 7.718, 11.912], [1.913, 7.725, 13.313], [1.914, 1.911, 14.649], [0.021, 1.908, 16.014], [0.021, 3.89, 11.89], [1.912, 3.87, 13.316], [1.93, 5.816, 14.635], [0.035, 5.812, 16.0], [3.83, 0.087, 12.017], [5.819, 0.017, 13.289], [5.816, 1.931, 14.678], [3.844, 1.908, 16.018], [3.844, 3.783, 11.996], [5.817, 3.847, 13.288], [5.797, 5.796, 14.655], [3.827, 5.811, 15.999], [0.001, 0.024, 17.45], [1.912, 0.009, 18.819], [1.93, 1.935, 20.174], [0.004, 1.932, 21.534], [0.003, 0.027, 22.907], [1.936, 0.011, 24.246], [1.933, 1.933, 25.612], [0.004, 1.93, 26.977], [0.023, 3.842, 17.429], [1.935, 3.854, 18.797], [1.952, 5.794, 20.143], [0.003, 5.797, 21.533], [7.73, 3.838, 22.901], [1.932, 3.855, 24.24], [1.928, 5.798, 25.566], [0.003, 5.801, 26.975], [3.865, 0.029, 17.446], [5.819, 0.01, 18.82], [5.801, 1.912, 20.194], [3.862, 1.929, 21.528], [3.862, 0.004, 22.886], [5.794, 0.011, 24.247], [5.798, 1.937, 25.617], [3.861, 1.953, 26.956], [3.841, 3.838, 17.423], [5.795, 3.855, 18.798], [5.778, 5.817, 20.164], [3.861, 5.801, 21.526], [3.865, 3.861, 22.88], [5.798, 3.855, 24.241], [5.802, 5.794, 25.571], [3.862, 5.776, 26.952], [0.001, 0.024, 28.365], [1.912, 0.009, 29.734], [1.93, 1.935, 31.088], [0.004, 1.932, 32.449], [0.023, 3.842, 28.344], [1.935, 3.854, 29.712], [1.952, 5.794, 31.058], [0.003, 5.797, 32.448], [3.865, 0.029, 28.361], [5.819, 0.01, 29.735], [5.801, 1.912, 31.109], [3.862, 1.929, 32.443], [3.841, 3.838, 28.338], [5.795, 3.855, 29.713], [5.778, 5.817, 31.078], [3.861, 5.801, 32.44]]}, "superlattice_after_relaxing": {"cell_A": [[7.73, 0.0, 0.0], [0.0, 7.73, 0.0], [0.0, 0.0, 33.12]], "symbols": ["Si", "Si", "Si", "Si", "Si", "Si", "Si", "Si", "Si", "Si", "Si", "Si", "Si", "Si", "Si", "Si", "Si", "Si", "Si", "Si", "Si", "Si", "Sn", "Si", "Si", "Si", "Si", "Si", "Si", "Sn", "Si", "Sn", "Si", "Si", "Si", "Si", "Si", "Si", "Si", "Si", "Si", "Si", "Si", "Si", "Si", "Si", "Si", "Si", "Si", "Si", "Si", "Si", "Si", "Si", "Si", "Si", "Si", "Si", "Si", "Ge", "Si", "Si", "Si", "Ge", "Ge", "Si", "Si", "Si", "Si", "Si", "Si", "Si", "Si", "Ge", "Si", "Si", "Si", "Si", "Si", "Ge", "Si", "Si", "Si", "Si", "Si", "Si", "Si", "Ge", "Ge", "Si", "Si", "Si", "Si", "Ge", "Si", "Si"], "positions_A": [[-0.012, 7.752, 0.755], [1.945, 7.734, 2.052], [1.956, 1.897, 3.438], [0.028, 1.902, 4.787], [0.032, 0.008, 6.198], [1.911, 0.018, 7.643], [1.924, 1.928, 9.078], [0.139, 1.921, 10.598], [-0.006, 3.836, 0.778], [1.947, 3.853, 2.102], [1.936, 5.823, 3.406], [0.053, 5.813, 4.809], [0.144, 3.842, 6.091], [1.904, 3.838, 7.633], [1.821, 5.795, 8.951], [0.039, 5.83, 10.478], [3.879, -0.007, 0.719], [5.788, -0.006, 2.124], [5.778, 1.926, 3.492], [3.84, 1.903, 4.861], [3.84, 7.703, 6.251], [5.826, 7.658, 7.534], [5.783, 1.824, 9.194], [3.708, 1.918, 10.62], [3.873, 3.864, 0.732], [5.786, 3.862, 2.131], [5.794, 5.794, 3.504], [3.811, 5.814, 4.819], [3.719, 3.875, 6.146], [5.82, 3.942, 7.532], [5.931, 5.923, 9.053], [3.848, 5.821, 10.481], [0.055, 7.717, 11.928], [1.905, 7.722, 13.381], [1.893, 1.947, 14.691], [-0.004, 1.937, 16.08], [0.026, 3.895, 11.878], [1.899, 3.881, 13.327], [1.922, 5.79, 14.708], [-0.017, 5.799, 16.046], [3.813, 0.088, 12.044], [5.823, 0.024, 13.286], [5.836, 1.941, 14.67], [3.867, 1.961, 15.988], [3.837, 3.785, 12.003], [5.828, 3.848, 13.272], [5.804, 5.795, 14.633], [3.878, 5.775, 16.012], [-0.008, -0.006, 17.425], [1.918, 0.0, 18.785], [1.931, 1.936, 20.139], [0.006, 1.933, 21.514], [0.004, 0.031, 22.902], [1.935, 0.013, 24.25], [1.932, 1.932, 25.624], [0.005, 1.928, 26.997], [0.012, 3.876, 17.411], [1.941, 3.868, 18.766], [1.959, 5.797, 20.131], [0.004, 5.799, 21.523], [7.731, 3.836, 22.895], [1.931, 3.853, 24.245], [1.927, 5.799, 25.574], [0.005, 5.801, 26.993], [3.871, 0.01, 17.389], [5.81, 0.005, 18.799], [5.797, 1.912, 20.174], [3.858, 1.929, 21.513], [3.86, 0.009, 22.886], [5.795, 0.014, 24.25], [5.798, 1.936, 25.631], [3.86, 1.951, 26.975], [3.851, 3.859, 17.376], [5.787, 3.863, 18.786], [5.769, 5.821, 20.159], [3.859, 5.803, 21.529], [3.863, 3.858, 22.879], [5.798, 3.852, 24.244], [5.802, 5.795, 25.58], [3.86, 5.776, 26.97], [0.003, 0.024, 28.393], [1.91, 0.01, 29.776], [1.928, 1.935, 31.143], [-0.006, 1.936, 32.508], [0.027, 3.839, 28.367], [1.934, 3.85, 29.749], [1.95, 5.79, 31.103], [-0.002, 5.788, 32.502], [3.864, 0.029, 28.391], [5.822, 0.009, 29.77], [5.803, 1.916, 31.145], [3.872, 1.93, 32.492], [3.838, 3.836, 28.363], [5.796, 3.852, 29.737], [5.782, 5.81, 31.111], [3.869, 5.793, 32.477]]}, "run_times": ["r²SCAN+rVV10 relaxation of a strained layer in VASP, 2 runs (32 atoms): 891 to 1,175 s each on 16 vCPUs (AMD EPYC).", "r²SCAN and HSE06 levels of a strained layer in VASP, 2 runs (32 atoms): 593 to 804 s each on 16 vCPUs (AMD EPYC, Intel Xeon).", "r²SCAN levels of a strained layer, without and with spin–orbit coupling, in VASP, 2 runs (32 atoms): 417 to 472 s each on 16 vCPUs (AMD EPYC, Intel Xeon).", "r²SCAN relaxation of the superlattice in VASP (96 atoms): 471 s on 60 vCPUs (AMD EPYC)."]}